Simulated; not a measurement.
{"formula": "Ba2Pd6AgGe", "space_group": "C2/m", "property": "relaxed structure and formation energy", "method": {"name": "r²SCAN", "program": "dft", "known_error": "On alloys and other crystals with few anions or none in our tests, it missed measured formation enthalpies by 0.05 eV per atom and volumes by 1.5% on average. Its competing phases and elements may have used any of our builds. Put on one zero, their energies agreed within 0.13 meV per atom in nine of ten, but about one magnetic run in fifty ended in another state."}, "notes": ["A learned potential took the relaxation's first steps, and DFT finished it. No distortion of lower symmetry was looked for, except any that an order of spins or orbitals brings, so the crystal may be unstable against one.", "The hull is built from a list of measured and predicted phases of these elements, in the same method. Most of those were relaxed by a learned potential and then loosely by DFT, which in a few left the potential's cell as it was.", "In our tests the cohesive energies of 22 transition metals missed by 0.4 eV per atom on average, and a compound carries its elements' errors in proportion.", "The states at the Fermi level are averaged over about 0.1 eV.", "A label such as Pd1 counts that element's sites, in the structure's order.", "The formation energy is relative to bcc Ba, fcc Pd (ferromagnetic in r²SCAN, unlike the real metal; the moments lower that metal by about 10 meV per Pd atom), fcc Ag and diamond Ge.", "Our list of phases has no other structure of this formula, so none was compared."], "values": {"formation_energy_eV_per_atom": -0.51, "energy_above_hull_meV_per_atom": 54, "cohesive_energy_eV_per_atom": 4.05, "band_gap_eV": 0.0, "states_at_fermi_level_per_eV_per_atom": 0.34, "unenhanced_sommerfeld_coefficient_mJ_per_K2_per_mol_of_atoms": 0.8, "density_g_per_cm3": 8.17, "volume_Å3_per_atom": 22.22, "magnetic_order": "none", "dimensions_of_bonding": 3, "is_polar": false, "nearest_neighbours_Å": {"Pd–Ge": 2.44, "Pd–Ag": 2.72, "Ba–Pd": 3.22}, "neighbours": {"Ba": "11 Pd at 3.22 to 3.67 Å and 2 Ag at 3.55 Å", "Pd1": "1 Ge at 2.55 Å, 6 Pd (2 at 2.71, 2 at 2.72 and 2 at 3.27 Å), 1 Ag at 2.75 Å and 3 Ba (2 at 3.26 and 1 at 3.40 Å)", "Pd2": "1 Ge at 2.44 Å, 4 Pd at 2.71 to 2.84 Å, 1 Ag at 2.72 Å and 4 Ba at 3.22 to 3.67 Å", "Ag": "6 Pd (4 at 2.72 and 2 at 2.75 Å) and 4 Ba at 3.55 Å", "Ge": "6 Pd (4 at 2.44 and 2 at 2.55 Å)"}, "shortest_distances_of_other_pairs_Å": {"Ba–Ge": 3.73}, "lowest_mixture_of_other_formulas": [{"formula": "Ba3Pd7Ag2", "space_group": "R-3m", "share_of_atoms": 0.6, "formation_energy_eV_per_atom": -0.526, "structure_is_from": "Alexandria"}, {"formula": "BaPd5Ge2", "space_group": "Pnma", "share_of_atoms": 0.4, "formation_energy_eV_per_atom": -0.621, "structure_is_by_analogy": true}], "energy_above_that_mixture_meV_per_atom": 54}, "structure": {"cell": {"a": 12.175, "b": 5.574, "c": 8.663, "beta": 130.9}, "sites": [["Ba", "4i", 0.262, 0, 0.8045], ["Pd", "4i", 0.2515, 0, 0.4027], ["Pd", "8j", 0.0145, 0.2454, 0.2843], ["Ag", "2a", 0, 0, 0], ["Ge", "2d", 0, 0.5, 0.5]], "relaxed_in": "r²SCAN", "before_relaxation": {"source": "a calculated one from the Alexandria database", "space_group": "C2/m", "cell": {"a": 12.274, "b": 5.648, "c": 8.742, "beta": 130.75}, "sites": [["Ba", "4i", 0.2634, 0, 0.8043], ["Pd", "4i", 0.2516, 0, 0.4039], ["Pd", "8j", 0.0143, 0.2453, 0.2848], ["Ag", "2a", 0, 0, 0], ["Ge", "2d", 0, 0.5, 0.5]]}}, "notes_on_the_results": {"notes": ["No lower state came from starting with parallel spins."]}, "run_times": {"relaxation_and_ground_state": ["The learned potential PET-MAD, first guess at the structure, which DFT may not use (10 atoms): 13 s on 4 vCPUs (Intel Xeon).", "r²SCAN single point, 2 runs (10 atoms): 24 s (45 k-points, spin-polarised) and 24 s (160 k-points, light settings) on 4 vCPUs (Intel Xeon).", "r²SCAN single point, 3 runs (10 atoms): from 7 s to 15 s (both of those: 160 k-points, spin-polarised, light settings) on 16 vCPUs, summing to 32 s.", "r²SCAN relaxation (10 atoms, 180 k-points, 5 steps): 10 s on 16 vCPUs (AMD EPYC).", "r²SCAN single point with band energies (10 atoms, 240 k-points, bands at 300 k-points): 17 s on 16 vCPUs (AMD EPYC).", "Together these used 20 vCPU-minutes."]}}